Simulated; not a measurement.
{"formula": "Ba2HgS5", "space_group": "Pnma", "property": "relaxed structure and ground state", "method": {"name": "vdW-DF-cx", "program": "VASP 6.6.1", "in_general": "The crystal is relaxed with density functional theory in VASP, a plane-wave PAW code, using vdW-DF-cx, a nonlocal van der Waals functional, with spin. DFT starts from a learned potential's guess (PET-MAD or PET-OMat) where that lies near the starting structure, and from the starting structure too where the guess goes far. A few collinear magnetic orders are tried wherever a moment survives, and the relaxation keeps the starting symmetry unless such an order lowers it. All this is at 0 K, for perfectly ordered crystals, without zero-point energy, spin–orbit coupling or a Hubbard U. VASP gives the energies, forces and stresses, and our own optimiser moves the atoms and the cell, with the stress corrected for the finite cutoff."}, "structure": {"cell": {"a": 12.118, "b": 8.534, "c": 8.274}, "sites": [["Ba", "8d", 0.1874, 0.0066, 0.1439], ["Hg", "4c", 0.4913, 0.25, 0.9855], ["S", "4c", 0.1789, 0.25, 0.4436], ["S", "4c", 0.3035, 0.25, 0.9102], ["S", "4c", 0.4734, 0.25, 0.4333], ["S", "8d", 0.0682, 0.5473, 0.8032]], "relaxed_in": "vdW-DF-cx", "starting_structure": "a measured one from the Crystallography Open Database", "before_relaxation": {"space_group": "Pnma", "cell": {"a": 12.19, "b": 8.677, "c": 8.371}, "sites": [["Ba", "8d", 0.1895, 0.0067, 0.1435], ["Hg", "4c", 0.491, 0.25, 0.9878], ["S", "4c", 0.177, 0.25, 0.4436], ["S", "4c", 0.3062, 0.25, 0.9091], ["S", "4c", 0.4736, 0.25, 0.4327], ["S", "8d", 0.0674, 0.5513, 0.8046]]}}, "values": {"volume_Å3_per_atom": 26.74, "density_g_per_cm3": 4.93, "formation_energy_eV_per_atom": -1.252, "band_gap_eV": 1.63, "least_direct_gap_eV": 1.63, "magnetic_order": "none"}, "measured": ["Measured at an unlisted temperature: a = 12.190 Å, b = 8.677 Å and c = 8.371 Å (Islam et al., Inorganic Chemistry, 2014; COD 4338118). The relaxed volume is 3.4% smaller. In the measured cell, the relaxed fractional coordinates put every atom within 0.04 Å of its measured place."], "notes_on_the_results": {"notes": ["Relaxed Ba₂HgS₅: space group Pnma, 32 atoms in the primitive cell, 26.74 Å³ per atom, 4.93 g/cm³", "Neighbours: Ba has 9 S at 3.11 to 3.41 Å. Hg has 4 S (1 at 2.35, 1 at 2.36 and 2 at 3.23 Å, the nearest two 179° apart) [HgS₄, with angles of 65, 90, 91 and 179°; 3 more S at 3.61 to 3.71 Å]. S1 has 1 Hg at 2.35 Å and 4 Ba (2 at 3.19 and 2 at 3.24 Å). S2 has 1 Hg at 2.36 Å and 4 Ba (2 at 3.11 and 2 at 3.17 Å). S3 has 2 S at 2.10 Å (111° apart) and 4 Ba (2 at 3.38 and 2 at 3.41 Å). S4 has 1 S at 2.10 Å, 3 Ba (1 at 3.15, 1 at 3.20 and 1 at 3.26 Å) and 1 Hg at 3.23 Å.", "Formation energy: −1.252 eV per atom, from bcc Ba (space group Im-3m), β-Hg (space group I4/mmm; vdW-DF-cx puts this form 13 meV per atom lower than α-Hg) and orthorhombic S₈ (space group Fddd).", "Magnetism: no moments survive from a start with parallel spins.", "Band gap (vdW-DF-cx): 1.63 eV, direct, at a point near k = (0, 0, 0.42). Here k is in the reciprocal axes of the conventional cell."]}, "run_times": {"this_calculation": ["The learned potential PET-MAD, first guess at the structure, which DFT may not use (32 atoms): 11 s on 4 vCPUs (AMD EPYC).", "VASP, vdW-DF-cx single point, 2 runs (32 atoms): 3.1 min (24 k-points) and 3.9 min (8 k-points, spin-polarised, light settings) on 32 vCPUs (AMD EPYC).", "The learned potential PET-OMat, finite-difference Hessian to precondition DFT's relaxation (32 atoms): 15 s on 4 vCPUs (AMD EPYC).", "VASP, vdW-DF-cx relaxation (32 atoms, 8 k-points, 4 steps): 8.8 min on 32 vCPUs (Intel Xeon).", "VASP, vdW-DF-cx single point with band energies (32 atoms, 18 k-points, bands at 59 k-points): 14 min on 32 vCPUs (AMD EPYC).", "Together these used 16 vCPU-hours."]}}